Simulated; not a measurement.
{"defect": "In in place of Al", "place": "0.4 Å into the amorphous Al₂O₃ from interface 2, amorphous InGaZnO₄ over amorphous Al₂O₃", "stack": "amorphous Al₂O₃ on amorphous InGaZnO₄", "series": ["In on the Al site of amorphous Al₂O₃ in a stack of amorphous Al₂O₃ on amorphous InGaZnO₄, by its depth at interface 2, amorphous InGaZnO₄ over amorphous Al₂O₃"], "model": "The clean cell has 270 atoms and is 11.0 × 11.0 Å in the plane. It repeats 14 Å of amorphous InGaZnO₄ and 11 Å of amorphous Al₂O₃, with no vacuum. The periodic stack has 14 Å of amorphous InGaZnO₄ and 11 Å of amorphous Al₂O₃, with two abrupt interfaces and no hydrogen. Both glasses were melted and quenched together, with walls to keep their cations from mixing, on the learned potential NEP89, and then annealed on the learned potential PET-MAD, while a restraint kept the layers from polarising along the normal. This one was chosen from 8 that r²SCAN relaxed, by their energies, gaps, built-in fields and odd coordinations. r²SCAN aged it by keeping whichever of 630 local disturbances lowered it, and relaxed its atoms and its period at a fixed area. The disorder of so small a cell leaves a built-in field of about 0.4 V/nm in the amorphous InGaZnO₄, in r²SCAN. It is one model of many possible local structures.", "method": "Plane-wave PAW DFT in our DFT code, with waves that fade out about a cutoff of 510 eV and end at 561, the one k-point (¼, ¼, ¼) and 0.01 eV of Gaussian smearing. The meta-GGA r²SCAN and the screened hybrid HSE06 each relaxed all the atoms, at a fixed lattice. The learned potential PET-MAD, which knows no charge, relaxed 48 starts near this site and proposed 17 forms. Rough neutral single points, and then the relaxed states' orbitals, suggested which charges could be stable with the Fermi level between about -0.1 and 4.2 eV on HSE06's scale below. No charge past ±4 was tried, nor past ±2 in a cell that differs from the clean one only by an O atom or an added H. r²SCAN relaxed the likeliest forms, and some that were built by rule, with the charge 0 or −1. In each charge that it held, it also relaxed any new form among the lowest two that another learned potential found from those forms and 32 or more distortions. That search had two rounds, whose starts and forms are counted together, repeats included. The second had more and other distortions, and handed up to twice as many forms to r²SCAN. HSE06 relaxed the lowest of them and further starts, with the charge 0 or −1. Each charge's lowest state was then solved again, in every functional, with a free spin and a search for lower electronic states. A charge counts only if it stays at the defect. Its periodic images are removed by this study's own solution of Komsa and Pasquarello's model, with a Gaussian charge and a fitted dipole between layers of calculated permittivity, lined up at the far atoms. As a check, HSE06 relaxed each state again in a cell of twice the area, without that search. A layer's band edges are calculated apart, in the same functional on a k-mesh, and lined up by the potential at its inner atoms. They are the bulk material's, and lack a thin layer's confinement, though a monolayer's are those of the lone sheet. A crystal's have r²SCAN's shift from spin–orbit coupling, which nothing else has, and a glass's lie in the tails of its bands. No energy has vibrations or temperature.", "known_errors": "Against 10 measured levels of dangling bonds at Si and SiC under SiO₂, HSE06 was 0.58 eV off on average (28% of the gap). That failed our check, as it did no better between like cases than predicting no change. On Si its +1/0 levels were on average 0.31 eV too low (28%), and its 0/−1 levels 0.13 eV too high (12%). On SiC those of a C adatom over a second-layer C, which may not be the measured centre, were 2.01 eV too high (62%). Against 46 measured levels of main-group defects in bulk crystals, placed in the middle of such stacks' channels, HSE06 gave a value for 43, and was 0.13 eV off on average (7% of the gap). That missed our marks, but beat predicting no change between like cases. Against 24 measured levels of transition metals placed likewise, HSE06 was 0.18 eV off on average (13% of the gap). That passed our check. Against 9 measured levels in insulators, which are less surely assigned, HSE06 gave a value for 7, and was 0.54 eV off on average (8% of the insulator's calculated gap), mostly too low. That missed our marks, but beat predicting no change between like cases. Against 36 measured valence offsets at insulators, HSE06 was 0.73 eV off on average (36% of their size), mostly too low. That missed our marks, but beat predicting no change between like cases. HSE06's isotropic hyperfine couplings were a median of 22% from 9 measured ones. That missed our marks, but beat predicting no change between like cases. This stack's HSE06 barrier for holes from amorphous InGaZnO₄ into amorphous Al₂O₃, as a mean over its interfaces, is 1.21 eV (127%) under one laboratory's measurement, and has the opposite sign, so which side's band edge is the higher is probably wrong here. A 4×4 k-mesh moved r²SCAN's formation energies of seven defects by up to 0.03 eV (about 1%) in a stack on Si that is 12 Å wide, and a Si vacancy's by 0.18 eV (about 5%) in one of 11 Å. The search for forms had one round unless the method says two, and it can miss a lower one, above all in a glass. After one round, a harder search put some charge over 0.1 eV lower in r²SCAN in 18 of 70 random defects, by 0.55 eV on average (19% of those formation energies) and up to 1.3. After two, a third round did so in 8 of 50 others, by 0.47 eV on average (23% of those formation energies) and up to 1.0. A state with fewer than two unpaired electrons had our DFT code's light search for lower electronic states, and its standard one lowered none of 180 such states. In 139 defects, VASP's r²SCAN levels on the same structures differed by 0.02 eV on average (0.8% of the first layer's HSE06 gap).", "notes": ["None of the other charges that were tried gave HSE06 a deep level in that range. This cell can't show a shallow level.", "The defect may have further levels in its own layer's wider gap, since a charge whose orbital lies in the bands of amorphous InGaZnO₄ can't be kept on it here.", "In HSE06 the valence band of amorphous Al₂O₃ reaches into the gap of amorphous InGaZnO₄, to 0.15 eV, so a level or a Fermi level under that lies in that band."], "conventions": "Edges, levels and orbitals count from each functional's own valence edge of amorphous InGaZnO₄, where that layer comes nearest to the defect. A formation energy has the Fermi level there, and exchanges atoms with tetragonal In and fcc Al. A solid element has its r²SCAN structure, a dense k-mesh, and no spin unless it's Cr, Mn, Fe, Co or Ni. A hybrid's energy for a metal is a doubtful zero, as the program often warned there of an unstable state, and its search lowered Co and Ni by 0.1 to 0.3 eV an atom. Atoms keep their numbers in the clean stack. The near atoms' places count from the defect's centre, with z across the layers. Each is at its periodic image nearest that, so a bond may cross the cell's edge. An IAO charge is an atom's charge in our DFT code's intrinsic atomic orbitals.", "the_site_in_the_clean_stack_in_HSE06": {"atoms": [{"atom": "Al181", "bonds_angstrom": ["O 1.728", "O 1.745", "O 1.775", "O 1.779"], "bond_angles_degrees": [103.2, 106.9, 107.5, 108.1, 113.4, 117.9], "iao_charge": 1.31}]}, "band_edges_eV": {"HSE06": {"amorphous InGaZnO₄": {"valence": 0.0, "conduction": 2.62}, "amorphous Al₂O₃": {"valence": 0.15, "conduction": 5.58}}, "HISS": {"amorphous InGaZnO₄": {"valence": 0.0, "conduction": 3.55}, "amorphous Al₂O₃": {"valence": 0.08, "conduction": 6.59}}, "TASK": {"amorphous InGaZnO₄": {"valence": 0.0, "conduction": 2.47}, "amorphous Al₂O₃": {"valence": 0.04, "conduction": 6.16}}, "r²SCAN": {"amorphous InGaZnO₄": {"valence": 0.0, "conduction": 1.51}, "amorphous Al₂O₃": {"valence": 0.12, "conduction": 4.49}}}, "lowest held charges as the Fermi level rises through the gap of amorphous InGaZnO₄": {"HSE06": ["0"], "HISS": ["0"], "TASK": ["0"], "r²SCAN": ["0"]}, "charge_states": [{"charge": "0", "formation_energy_eV": {"HSE06": 5.0, "HISS": 5.11, "r²SCAN": 4.87}, "in_HSE06": {"net_spin_moment_mu_B": 0, "atoms": [{"atom": "In271", "bonds_angstrom": {"O135": 1.975, "O114": 2.006, "O194": 2.029, "O208": 2.032}, "bond_angles_degrees": [98.6, 105.9, 107.1, 108.1, 116.9, 120.7], "iao_charge": 1.27}], "new_bonds_angstrom": {"O114–In271": 2.01, "O135–In271": 1.97, "O194–In271": 2.03, "O208–In271": 2.03}, "largest_move_of_a_host_atom_angstrom": {"within 5 Å": 0.3, "beyond": 0.1}, "included_correction_for_periodic_images_eV": 0.0, "near_atoms_angstrom": {"In271": [0.0, 0.0, 0.0], "O135": [-0.96, -1.13, 1.3], "O114": [1.19, 1.49, 0.62], "O194": [1.18, -1.23, -1.1], "O208": [-1.37, 1.11, -1.01], "O73": [-1.42, -1.59, -1.5], "Al160": [0.03, -2.49, -1.51], "Al166": [-2.46, -0.21, -1.57], "Al177": [2.81, -0.76, -1.49], "Zn46": [0.36, 3.14, 1.09], "In28": [2.91, 0.92, 1.52], "Al185": [-1.24, 2.79, -1.53], "O267": [2.49, 0.87, -2.22], "In32": [-3.07, -0.78, 1.55], "Ga5": [-0.96, -3.0, 1.6], "Al158": [1.03, 1.43, -3.08], "O89": [0.06, -3.65, -0.13]}}, "change of HSE06's formation energy in a cell of twice the area, eV": 0.0, "higher_forms_without_the_electronic_search": {"HSE06": [{"eV_higher": 0.11, "net_spin_moment_mu_B": 0, "new_bonds_angstrom": {"O73–Al151": 2.03, "O82–Al176": 2.09, "O86–Al185": 2.25, "O114–In271": 1.97, "O135–In271": 1.99, "O139–Al141": 2.08, "Al170–O222": 2.08, "Al187–O249": 1.91, "O194–In271": 2.05, "O208–In271": 2.04}, "broken_bonds_angstrom": {"O82–Al149": 2.67, "O97–Al187": 2.57, "Al151–O233": 2.55, "Al165–O222": 2.74}}], "r²SCAN": [{"eV_higher": 0.13, "net_spin_moment_mu_B": 0, "new_bonds_angstrom": {"O73–Al151": 2.03, "O82–Al176": 2.11, "O114–In271": 1.98, "O135–In271": 1.99, "O139–Al141": 2.1, "Al170–O222": 2.07, "Al187–O249": 1.91, "O194–In271": 2.07, "O208–In271": 2.05}, "broken_bonds_angstrom": {"O82–Al149": 2.65, "O97–Al187": 2.61, "Al151–O233": 2.55, "Al165–O222": 2.76}}, {"eV_higher": 0.55, "net_spin_moment_mu_B": 0, "new_bonds_angstrom": {"In39–O117": 2.26, "Zn46–O77": 2.14, "Zn46–O128": 1.91, "O65–In271": 2.22, "O86–Al185": 2.07, "O114–In271": 2.08, "O135–In271": 2.08, "O136–In271": 2.32, "Al158–O194": 2.05, "Al162–O239": 2.14, "Al170–O222": 2.01, "Al187–O249": 1.84, "O208–In271": 2.1}, "broken_bonds_angstrom": {"Ga5–O96": 2.76, "In25–O117": 2.56, "In39–O72": 3.08, "Zn46–O65": 2.89, "Zn46–O136": 3.44, "O89–Al143": 2.97, "O97–Al187": 2.96, "Al156–O210": 2.4, "Al165–O222": 2.95}}, {"eV_higher": 0.85, "net_spin_moment_mu_B": 0, "new_bonds_angstrom": {"O114–In271": 2.05, "O135–In271": 1.96, "O139–Al141": 2.12, "Al160–O217": 2.13, "Al160–O236": 1.92, "Al170–O222": 2.08, "O194–In271": 2.05, "O208–In271": 2.09}, "broken_bonds_angstrom": {"O89–Al160": 3.47, "Al150–O236": 2.74, "Al165–O222": 2.68}}, {"eV_higher": 1.7, "net_spin_moment_mu_B": 0, "new_bonds_angstrom": {"Ga9–O252": 2.01, "In39–O117": 2.36, "Zn46–O77": 2.13, "Zn46–O128": 2.04, "Zn55–O73": 2.22, "O73–Al148": 1.86, "O73–Al173": 1.89, "O86–Al185": 2.02, "O97–Al160": 1.79, "O108–Al166": 2.15, "O114–In271": 2.03, "O135–In271": 1.99, "Al165–O269": 1.96, "Al170–O222": 2.15, "Al187–O249": 1.82, "O194–In271": 2.11, "O208–In271": 2.03}, "broken_bonds_angstrom": {"Ga9–O89": 2.34, "In39–O72": 3.08, "Zn46–O92": 2.44, "Zn46–O136": 3.13, "Zn51–O128": 2.37, "O73–Al160": 7.02, "O97–Al187": 3.1, "Al148–O214": 2.77, "Al162–O269": 2.74, "Al165–O222": 2.84}}]}}], "to_add_to_HSE06's_formation_energies_eV": {"with Al from amorphous Al₂O₃ that is in equilibrium with the element O": -7.49}, "charges_tried_and_not_held": {"HSE06": {"−1": "an electron lay in the stack's own empty states, wholly or in part"}, "r²SCAN": {"−1": "an electron lay in the stack's own empty states, wholly or in part"}}, "agreement_of_the_functionals": {"formation_energies_of_one_sign": "1 of 1"}, "run_times": ["r²SCAN relaxation in our DFT code, 9 runs (270 atoms): 71 to 311 s each on 16 vCPUs (AMD EPYC, AMD EPYC 9755, Intel Xeon).", "search of the defect's forms with the learned potential PET-MAD, 2 runs (270 atoms): 279 to 350 s each on 16 vCPUs (AMD EPYC, Intel Xeon).", "r²SCAN single point with a search for lower states in our DFT code, 2 runs (270 atoms): 135 to 304 s each on 16 vCPUs (AMD EPYC, Intel Xeon).", "r²SCAN rough single points on the proposed forms in our DFT code, 5 runs (270 atoms): 32 to 257 s each on 16 vCPUs (AMD EPYC, Intel Xeon).", "relaxations with a learned potential, and not DFT, 2 runs (270 atoms): 9 to 16 s each on one shared H100.", "HSE06 relaxation in our DFT code (270 atoms): 19 s on one H200.", "HSE06 single point with a search for lower states in our DFT code (270 atoms): 35 s on one H200.", "HSE06 relaxation in our DFT code, 2 runs (270 atoms): 264 to 383 s each on 16 vCPUs (AMD EPYC).", "HSE06 relaxation in our DFT code (270 atoms): 525 s on 32 vCPUs (AMD EPYC).", "HSE06 single point with a search for lower states in our DFT code (270 atoms): 39 s on one H100.", "HISS single point with a search for lower states in our DFT code, 2 runs (270 atoms): 57 to 63 s each on one H100.", "TASK single point with a search for lower states in our DFT code (270 atoms): 18 s on one H100.", "TASK single point with a search for lower states in our DFT code (270 atoms): 129 s on 16 vCPUs (AMD EPYC).", "HSE06 relaxation in our DFT code (540 atoms): 555 s on 60 vCPUs (Intel Xeon).", "HSE06 relaxation in our DFT code (540 atoms): 34 s on one H100."]}